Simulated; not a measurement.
{"formula": "Sr3ZnAl4O10", "space_group": "Pca2_1", "property": "spin–orbit splittings at the band edges", "method": {"name": "r²SCAN with spin–orbit coupling", "program": "dft", "known_error": "In our tests on 11 semiconductors with no atom heavier than tellurium, r²SCAN's split-off energies were typically 5% under the measured ones (in Carrier and Wei, arXiv:cond-mat/0403409), while its gaps are usually too narrow, and its spin splittings have had only one test against measurement (Sakano et al., arXiv:1205.3005)."}, "notes": ["The bands, and so the gap, were made self-consistent with spin–orbit coupling, with no atom moved.", "Coordinates of k are in the reciprocal axes of the conventional cell.", "The remaining notes are on the crystal's structure and ground state.", "The gap in r²SCAN is typically 20 to 30% too narrow, by our tests."], "values": {"r²SCAN_gap_without_the_coupling_eV": 4.29, "r²SCAN_gap_with_the_coupling_eV": 4.29, "valence_top_at": "near k = (0, 0.42, 0)", "conduction_bottom_at": "Γ", "valence_spin_splitting_meV": 3, "valence_spin_splitting_coefficient_α_eV_Å": "under 0.05", "conduction_spin_splitting_meV": 0, "conduction_spin_splitting_coefficient_α_eV_Å": "under 0.05"}, "structure": {"cell": {"a": 17.035, "b": 5.26, "c": 11.099}, "sites": [["Sr", "4a", 0.0985, 0.1762, 0], ["Sr", "4a", 0.104, 0.1806, 0.352], ["Sr", "4a", 0.2066, 0.2064, 0.669], ["Zn", "4a", 0.0792, 0.6221, 0.5241], ["Al", "4a", 0.0259, 0.1249, 0.675], ["Al", "4a", 0.0753, 0.6122, 0.8161], ["Al", "4a", 0.1676, 0.7325, 0.1746], ["Al", "4a", 0.2474, 0.6785, 0.9237], ["O", "4a", 0.0035, 0.505, 0.916], ["O", "4a", 0.0625, 0.9789, 0.5449], ["O", "4a", 0.0663, 0.944, 0.7959], ["O", "4a", 0.0644, 0.4364, 0.6805], ["O", "4a", 0.0755, 0.8871, 0.178], ["O", "4a", 0.165, 0.4049, 0.1723], ["O", "4a", 0.1677, 0.501, 0.8651], ["O", "4a", 0.1798, 0.4742, 0.4803], ["O", "4a", 0.2136, 0.8722, 0.045], ["O", "4a", 0.2167, 0.8672, 0.3023]], "relaxed_in": "r²SCAN", "starting_structure": "a guess, made by putting other elements into another crystal's structure, and relaxing or resizing it with learned potentials"}, "ground_state": {"method": "r²SCAN", "program": "dft", "energy_above_hull_meV_per_atom": 0, "magnetic_order": "none"}, "notes_on_the_results": {"notes": ["Without the coupling, neither edge is a threefold level that lies clear of the other bands, so no split-off energy is given.", "Spins at the valence edge: the band's two branches lie 3.0 meV apart. The edge lies 0.100 Å⁻¹ from the zone-boundary point k = (0, 0.5, 0), where time reversal makes them meet, and 2.4 meV higher than the band there. Near that point they have no splitting that is linear in k, or one with a coefficient under 0.05 eV Å. The fit gives about 0.019, which is too small to be resolved here.", "Spins at the conduction edge: the band's two branches lie within 1 meV of each other. Near Γ they have no splitting that is linear in k, or one with a coefficient under 0.05 eV Å."]}, "run_times": {"this_property": ["r²SCAN+SOC single point with band energies (72 atoms, 12 k-points, with a search for the band edges over many further k-points): 16 min on 16 vCPUs (AMD EPYC)."]}}